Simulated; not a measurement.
{"formula": "CoPt3O6", "space_group": "Cmmm", "property": "surface energy and band edges", "of": {"face": "(0 0 1)", "terminations": ["CoPtO4, with Pt2O2 at 1.59 Å beneath it as cut", "Pt2O2, with CoPtO4 at 1.59 Å beneath it as cut"]}, "method": {"name": "r²SCAN+U (U = 2.3 eV on Co) on a slab", "program": "dft"}, "notes": ["The cut breaks 11.4 Pt–O (2.02 Å) and 5.7 Co–O (2.17 Å) bonds per nm², for the two new faces together.", "The slab's two sides differ, so its energy and stress are their means, and any pair of numbers is in the order of the terminations.", "With a U, the d or f electrons at a face may have several states, and no other was sought.", "The slab is bare and stoichiometric. A learned potential (PET-OMat) chose its cut.", "The values leave out spin–orbit coupling.", "The remaining notes are on the crystal's structure and ground state.", "In our tests on oxides, the gap in r²SCAN with a U missed measured ones by 0.5 eV on average, and was about as often too wide as too narrow.", "r²SCAN+U can choose the wrong magnetic order, or give one to a crystal that really has none."], "caution": "Some of these results are doubtful; see the notes after them.", "values": {"mean_surface_energy_J_per_m2": null, "ionisation_energy_eV": null, "electron_affinity_eV": null}, "structure": {"cell": {"a": 7.067, "b": 9.928, "c": 3.187}, "sites": [["Co", "2a", 0, 0, 0], ["Pt", "2b", 0.5, 0, 0], ["Pt", "4f", 0.25, 0.25, 0.5], ["O", "4j", 0, 0.1482, 0.5], ["O", "8p", 0.2133, 0.3725, 0]], "relaxed_in": "r²SCAN+U (U = 2.3 eV on Co)", "starting_structure": "a calculated one from the Materials Project", "slab": {"atoms": 120, "thickness_A": 19.1, "surface_cell": {"a": 7.07, "b": 9.93, "gamma": 90.0}}}, "ground_state": {"method": "r²SCAN+U", "program": "dft", "energy_above_hull_meV_per_atom": 0, "magnetic_order": "antiferromagnetic"}, "notes_on_the_results": {"notes": ["As cut, the slab has an electric field inside, from a polar cut or from charge that passes between its sides, and it wasn't relaxed. Another termination of this face needn't have one. Such a field tilts a slab's levels, and makes its energy depend on its thickness. So its figures are unreliable, and none is given as a value."], "on_the_method": {"known_error": "None applies, since it gives no value."}}, "run_times": {"this_property": ["The learned potential PET-OMat, first guess at the structure, which DFT may not use (20 atoms): 12 s on 4 vCPUs (AMD EPYC).", "The learned potential PET-OMat, screening and relaxations of candidate slabs, 4 runs: from 67 s (at most 96 atoms, 1 face) to 3.5 min (at most 96 atoms, 9 faces) on 16 vCPUs (Intel Xeon), summing to 9.3 min.", "r²SCAN+U relaxation in a fixed cell, 9 runs (spin-polarised): from 48 s (20 atoms, 150 k-points, 5 steps) to 25 min (80 atoms, 24 k-points, cell with vacuum, 9 steps) on 16 vCPUs, summing to 67 min.", "r²SCAN+U single point, 15 runs (spin-polarised): from 15 s (20 atoms, 175 k-points) to 32 min (120 atoms, 48 k-points, cell with vacuum) on 16 vCPUs, summing to 1.7 h.", "r²SCAN+U single point with band energies (60 atoms, 25 k-points, bands at 20 k-points, spin-polarised, cell with vacuum): 8.6 min on 16 vCPUs (Intel Xeon).", "r²SCAN+U single point with band energies, 2 runs (20 atoms, bands at 1 k-point, spin-polarised): 27 s (45 k-points) and 67 s (75 k-points) on 4 vCPUs (Intel Xeon).", "HSE06 single point with band energies (20 atoms, 45 k-points, bands at 4 k-points, spin-polarised): 38 s on 16 vCPUs (AMD EPYC).", "HSE06 single point (40 atoms, 9 k-points, spin-polarised, cell with vacuum): 1.9 h on 16 vCPUs (Intel Xeon).", "Together these used 80 vCPU-hours.", "These runs were for 5 cuts of its faces together."]}}